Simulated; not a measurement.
{"formula": "Ca3Ag2Zn2P4", "space_group": "P-3m1", "property": "band gap", "method": {"name": "HSE06, without phonons or spin–orbit coupling, but for the values that name the coupling", "program": "dft", "known_error": "In our tests on 80 compounds of Cu or Ag, HSE06 missed the measured gap by 0.35 eV on average, and was usually too narrow."}, "notes": ["The change that spin–orbit coupling makes to the gap is from HSE06 made self-consistent with it."], "caution": "Some of these results are doubtful; see the notes after them.", "structure": {"cell": {"a": 4.213, "c": 14.487}, "sites": [["Ca", "1a", 0, 0, 0], ["Ca", "2c", 0, 0, 0.2717], ["Ag", "2d", "1/3", "2/3", 0.1371], ["Zn", "2d", "1/3", "2/3", 0.5623], ["P", "2d", "1/3", "2/3", 0.3916], ["P", "2d", "1/3", "2/3", 0.8648]], "relaxed_in": "r²SCAN", "starting_structure": "a calculated one, made by putting other elements into a structure from the Materials Project or the Crystallography Open Database and relaxing it with the learned potential PET-OMat"}, "values": {"band_gap_eV": 0.09, "gap_type": "direct", "valence_top_at": "Γ", "conduction_bottom_at": "Γ", "least_direct_gap_eV": 0.09, "band_gap_with_spin_orbit_eV": 0.08, "least_direct_gap_with_spin_orbit_eV": 0.08}, "ground_state": {"method": "r²SCAN", "program": "dft", "energy_above_hull_meV_per_atom": 42, "band_gap_eV": 0.0, "magnetic_order": "none"}, "notes_on_the_results": {"notes": ["The conduction bands are as low at A, to within 0.01 eV.", "In so narrow a gap the coupling may have inverted the bands, which this calculation doesn't check.", "The remaining notes are on the crystal's structure and ground state.", "The ground state's bands, in r²SCAN, touch or overlap only slightly, and that functional can close a real gap."]}, "run_times": {"this_property": ["HSE06 single point with band energies, 3 runs (11 atoms, 98 k-points): from 44 s (bands at 4 k-points) to 71 s (bands at 3 k-points) on 16 vCPUs (AMD EPYC), summing to 2.9 min.", "r²SCAN+SOC single point with band energies (11 atoms, 144 k-points, with a search for the band edges over many further k-points): 37 s on 16 vCPUs (AMD EPYC).", "HSE06 single point with band energies, 3 runs (11 atoms, 72 k-points): from 25 s (bands at 1 k-point) to 35 s (bands at 4 k-points) on 16 vCPUs (AMD EPYC), summing to 90 s.", "HSE06+SOC single point with band energies, 3 runs (11 atoms, 72 k-points): from 1.9 min (bands at 1 k-point) to 2.9 min (bands at 4 k-points) on 32 vCPUs (AMD EPYC), summing to 7.5 min.", "Together these used 5.3 vCPU-hours."]}}